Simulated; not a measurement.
{"formula": "FeTeSe", "space_group": "Pmn2_1", "property": "relaxed structure and formation energy", "method": {"name": "r²SCAN", "program": "dft", "known_error": "On magnetic metals in our tests, it missed measured formation enthalpies by 0.08 eV per atom and volumes by 2% on average. Its competing phases and elements may have used any of our builds. Put on one zero, their energies agreed within 0.13 meV per atom in nine of ten, but about one magnetic run in fifty ended in another state."}, "notes": ["A learned potential took the relaxation's first steps, and DFT finished it. No distortion of lower symmetry was looked for, except any that an order of spins or orbitals brings, so the crystal may be unstable against one.", "The values with spin–orbit coupling rest on a further run, with no atom moved and the spins started along c. All the others leave it out.", "The hull is built from a list of measured and predicted phases of these elements, in the same method. Most of those were relaxed by a learned potential and then loosely by DFT, which in a few left the potential's cell as it was.", "In our tests the cohesive energies of 22 transition metals missed by 0.4 eV per atom on average, and a compound carries its elements' errors in proportion.", "The states at the Fermi level are averaged over about 0.1 eV.", "Our list of phases has no other structure of this formula, so none was compared.", "Without a U, r²SCAN can turn an insulating sulfide or selenide with moments into a metal, as r²SCAN did GaV₄S₈ in our tests, though most such metals had no gap in HSE06 either.", "r²SCAN can give a metal moments that are too large, or that the real one lacks, and can choose the wrong order."], "values": {"formation_energy_eV_per_atom": -0.162, "energy_above_hull_meV_per_atom": 114, "cohesive_energy_eV_per_atom": 3.32, "band_gap_eV": 0.0, "states_at_fermi_level_per_eV_per_atom": 0.31, "unenhanced_sommerfeld_coefficient_mJ_per_K2_per_mol_of_atoms": 0.72, "density_g_per_cm3": 6.51, "volume_Å3_per_atom": 22.33, "magnetic_order": "antiferromagnetic", "kind_of_order_is_decided_in_this_method": true, "net_moment_μB_per_formula_unit": 0.0, "formation_energy_with_spin_orbit_eV_per_atom": -0.158, "band_gap_with_spin_orbit_eV": 0.0, "states_at_fermi_level_with_spin_orbit_per_eV_per_atom": 0.31, "dimensions_of_bonding": 3, "is_polar": true, "nearest_neighbours_Å": {"Fe–Se": 2.58, "Fe–Te": 2.65}, "neighbours": {"Fe": "3 Se (1 at 2.58 and 2 at 2.60 Å) and 3 Te (1 at 2.65 and 2 at 2.74 Å) [FeSe₃Te₃ octahedron, angles 87 to 96°]", "Te": "3 Fe (1 at 2.65 and 2 at 2.74 Å) and 1 Se at 2.66 Å", "Se": "3 Fe (1 at 2.58 and 2 at 2.60 Å) and 1 Te at 2.66 Å"}, "shortest_distances_of_other_pairs_Å": {"Fe–Fe": 3.88}, "lowest_mixture_of_other_formulas": [{"formula": "Fe4Se5", "space_group": "P4/n", "share_of_atoms": 0.6, "formation_energy_eV_per_atom": -0.429, "structure_is_from": "our own calculations"}, {"formula": "Te", "share_of_atoms": 0.267}, {"formula": "FeTe", "space_group": "Cmme", "share_of_atoms": 0.133, "formation_energy_eV_per_atom": -0.134, "structure_is_from": "the Materials Project"}], "energy_above_that_mixture_meV_per_atom": 114}, "structure": {"cell": {"a": 3.88, "b": 5.385, "c": 6.412}, "sites": [["Fe", "2a", 0, 0.231, 0], ["Te", "2a", 0, 0.443, 0.3723], ["Se", "2a", 0, 0.0537, 0.6267]], "relaxed_in": "r²SCAN", "before_relaxation": {"source": "a calculated one from the Open Quantum Materials Database", "space_group": "Pmn2_1", "cell": {"a": 3.742, "b": 5.022, "c": 6.012}, "sites": [["Fe", "2a", 0, 0.2356, 0], ["Te", "2a", 0, 0.4714, 0.3666], ["Se", "2a", 0, 0.0289, 0.6378]]}}, "notes_on_the_results": {"notes": ["Through its 3 Se, Fe shares corners with 6 Fe (Fe–Se–Fe 96 to 121°). That count leaves out Te.", "The formation energy is relative to ferromagnetic bcc Fe, trigonal Te and trigonal Se."]}, "run_times": {"relaxation_and_ground_state": ["The learned potential PET-OMat, first guess at the structure, which DFT may not use (6 atoms): 9 s on 4 vCPUs (Intel Xeon).", "r²SCAN single point, 18 runs: from 6 s (6 atoms, 96 k-points, light settings) to 23 s (12 atoms, 120 k-points, spin-polarised, light settings) on 4 vCPUs (AMD EPYC), summing to 4.8 min.", "r²SCAN single point, 4 runs (spin-polarised): from 10 s to 16 s (both of those: 12 atoms, 144 k-points, light settings) on 16 vCPUs, summing to 52 s.", "r²SCAN relaxation (6 atoms, 160 k-points, 6 steps): 13 s on 4 vCPUs (AMD EPYC).", "r²SCAN relaxation, 5 runs (6 atoms, spin-polarised): from 9 s (320 k-points, 2 steps) to 45 s (280 k-points, 7 steps) on 16 vCPUs, summing to 2.0 min.", "r²SCAN single point with band energies (6 atoms, 672 k-points, bands at 452 k-points, spin-polarised): 32 s on 16 vCPUs (AMD EPYC).", "r²SCAN single point with density of states (6 atoms, 180 k-points, 1,440-point k-mesh for the density of states, spin-polarised): 23 s on 16 vCPUs (AMD EPYC).", "r²SCAN+SOC single point with density of states (6 atoms, 180 k-points, 1,440-point k-mesh for the density of states): 47 s on 16 vCPUs (AMD EPYC).", "Together these used 93 vCPU-minutes."]}}